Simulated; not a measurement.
{"property": "XPS core-level shifts at a defect", "host": "rock-salt MgO", "formula": "MgO", "space_group": "Fm-3m", "defect": "N on a site of O next to a vacancy of O", "symbol": "N_O–v_O(-1)", "charge": -1, "series": ["Core-level shifts of N in rock-salt MgO", "Core-level shifts of the host's atoms around a guest on a site of O next to a vacancy of O in rock-salt MgO"], "method": "Every value is calculated by DFT, and not measured, in the plane-wave PAW program VASP 6.6.1. The cell has 160 sites, on a lattice from r²SCAN in our DFT code, with one mean-value k-point, a cutoff of 410 eV and the PAW files Mg_GW, N and O. The start is the lowest state of this charge in an earlier search of many sites, shapes and spins, in r²SCAN and HSE06. Its relaxation is in the meta-GGA r²SCAN, as a closed shell. That state's bonds, charges and core levels are used to choose at most three atoms, within 5.5 Å of the defect. On that structure, r²SCAN, the screened hybrid HSE06 and the GGA PBEsol give each one's binding energy as the difference of two total energies (ΔSCF), without and with a whole core hole. Its electron leaves the cell, the valence electrons relax, and the atoms and the other core electrons are held. The hole has no spin, and there is no spin–orbit coupling. Such an energy holds a constant of the PAW file, so only its shift is given, from a reference in the same supercell. Our own code aligns each cell with the perfect one by its far atoms' core levels, and takes out the potential of a charged defect's images, as Kumagai and Oba's point charges (Phys. Rev. B 89, 195205) in the crystal's calculated static permittivity. Bader charges are from critic2, with the smooth valence density summed in the whole density's basins, so they can differ from all-electron ones. The warm-ups start from neutral atoms' density, which in a charged cell draws a harmless warning from VASP's mixer (BRMIX).", "definitions": "A positive shift is to a higher binding energy. It's that between two peaks of one sample, with one Fermi level, in the limit of few defects. A defect that moves the Fermi level also moves all the peaks together, which isn't counted. A charged defect's own potential is counted, with no screening by free carriers or by a nearby defect of the other sign. The initial-state part is from the Kohn–Sham core level in the ground state, and the screening part is the rest, which is negative where the electrons screen the hole better than at the reference. The final state is the one that an SCF with a closed shell reached, and there are no satellites, widths or intensities. Few atoms lie beside a dilute defect, so a shift doesn't show that its peak could be seen. A small v is a vacancy.", "lab_check": "This method missed its lab check, whose mark was a mean miss of 25%. On 36 shifts of a host's atom with one or two known bonds changed, r²SCAN's mean miss was 0.63 eV, or 56% of the measured shifts' mean size (59% in HSE06 and 52% in PBEsol). Of the 34 that were measured at 0.3 eV or more, it gave 33 the right sign and 1 almost no shift, but it gave the smaller shift of Si–H in silicon the wrong sign. All are lines of O, C, Si, Ge or As, so no metal's line was checked, and none was measured at a lone defect in a bulk crystal. They are of the same bond at a surface, at an interface or in a film, where its strain, screening and charge differ. Our shift was too large in 13 of the 14 where our defect was charged (mostly O–H), and too small in 15 of the 22 where it was neutral. On 6 shifts between two forms of a guest, mostly in heavily doped or implanted samples, r²SCAN's mean miss was 2.55 eV (89%), with every sign right. Most of that miss is from two shifts in SiO₂ between forms of opposite charge, which it made about 2.5 times too large.", "known_error": "In our tests in r²SCAN, a cell about twice as large moved 35 shifts at 16 charged defects by a mean 0.02 eV (1.5% of their mean size) and at most 0.08, and 12 shifts at 6 neutral ones by a mean 0.04 eV (6%) and at most 0.15, at a deep defect in silicon. A cutoff of 600 eV with harder PAW files for the light elements moved 20 shifts by a mean 0.01 eV (0.7%). Like atoms' core levels in the perfect cells differ by up to 0.04 eV, and mostly by under 0.01, so a shift of under 0.1 eV means little. Searching 61 defects again, with three times the random moves, found a lower state at 7 of their 183 stable charges (4%).", "notes": ["In r²SCAN 1.25 electrons lie in Bader basins with no nucleus, in the vacancy or in bonds, and no atom's charge counts them.", "In our test on one pair of gas molecules, the frozen core of this PAW file for Mg made the Mg 2p shift 13% larger than all-electron ΔSCF's in PySCF."], "lines": [{"line": "N 1s", "atom": "N1", "which": "the defect's own N", "neighbours_in_r²SCAN": "6 Mg at 2.05 to 2.06 Å", "Bader_charge_in_r²SCAN_e": -2.33, "against": "the line of N_O(-1) in the same crystal", "shift_eV": {"r²SCAN": 0.0, "HSE06": 0.0, "PBEsol": 0.01}, "agreement_between_methods": "The three methods agree that it's within 0.1 eV of zero. They span 0.01 eV.", "parts_in_r²SCAN_eV": {"initial_state": 0.13, "screening": -0.13}, "alignment_and_images_included_in_r²SCAN_eV": -0.02, "reference_sites_in_r²SCAN": [{"neighbours": "6 Mg at 2.05 Å", "Bader_charge_e": -2.31}]}, {"line": "Mg 2p", "atom": "Mg2", "which": "the Mg whose bonds the defect changes most, or one of several such, which is on or near a site of its own, 2.1 Å from the nearest part of the defect", "neighbours_in_r²SCAN": "1 N at 2.05 Å and 4 O at 2.11 to 2.16 Å", "Bader_charge_in_r²SCAN_e": 1.62, "against": "the line of Mg in the perfect crystal", "shift_eV": {"r²SCAN": -1.33, "HSE06": -1.3, "PBEsol": -1.22}, "agreement_between_methods": "The three methods agree on the sign. They span 0.11 eV, or 9% of their mean size.", "parts_in_r²SCAN_eV": {"initial_state": -0.91, "screening": -0.42}, "alignment_and_images_included_in_r²SCAN_eV": -0.4, "reference_sites_in_r²SCAN": [{"neighbours": "6 O at 2.10 Å", "Bader_charge_e": 1.67}]}, {"line": "O 1s", "atom": "O17", "which": "of the O at and around the defect, the one with the largest initial-state shift, which is on or near a site of its own, 3.0 Å from the nearest part of the defect", "neighbours_in_r²SCAN": "6 Mg at 2.06 to 2.15 Å", "Bader_charge_in_r²SCAN_e": -1.68, "against": "the line of O in the perfect crystal", "shift_eV": {"r²SCAN": -0.64, "HSE06": -0.63, "PBEsol": -0.61}, "agreement_between_methods": "The three methods agree on the sign. They span 0.03 eV, or 5% of their mean size.", "parts_in_r²SCAN_eV": {"initial_state": -0.49, "screening": -0.15}, "alignment_and_images_included_in_r²SCAN_eV": -0.39, "reference_sites_in_r²SCAN": [{"neighbours": "6 Mg at 2.10 Å", "Bader_charge_e": -1.67}]}], "structure_in_r²SCAN": {"shape": "One N lies on a 6-fold site of O, with 6 Mg at 2.05 to 2.06 Å. A 6-fold site of O is empty, 2.97 Å from the N.", "largest_force_eV_per_Å": 0.02, "triplet_above_the_closed_shell_at_this_structure_and_k_point_eV": 3.19, "nearest_and_most_shifted_atoms": {"columns": "atom, x, y and z (Å from the defect's middle), Bader charge (e), and initial-state shift (eV; Mg 2p, N 1s and O 1s) from its own site in the perfect crystal, or for one of the defect's own atoms from its reference", "rows": ["N1 0.000 -1.049 1.049 -2.33 +0.13", "Mg2 0.001 -1.079 -1.003 +1.62 -0.91", "Mg3 0.001 1.004 1.076 +1.62 -0.91", "Mg4 -2.055 -1.050 1.050 +1.66 -0.88", "Mg5 2.055 -1.052 1.052 +1.66 -0.88", "Mg6 0.000 -3.108 1.054 +1.66 -0.85", "Mg7 -0.002 -1.052 3.109 +1.66 -0.85", "Mg8 0.000 3.149 -1.047 +1.62 -0.34", "Mg9 0.000 1.047 -3.150 +1.62 -0.34", "Mg10 -2.115 1.042 -1.044 +1.63 -0.33", "Mg11 2.116 1.042 -1.042 +1.63 -0.32", "O12 0.002 -1.062 -3.160 -1.69 -0.34", "O13 -0.001 3.160 1.063 -1.69 -0.34", "O14 -0.001 3.164 -3.164 -1.69 -0.29", "O15 -2.114 1.051 -3.166 -1.69 -0.30", "O16 -2.115 3.165 -1.051 -1.69 -0.30", "O17 2.145 1.083 1.061 -1.68 -0.49", "O18 -2.145 -1.061 -1.084 -1.69 -0.49"]}, "references": {"N_O(-1)": "One N lies on a 6-fold site of O, with 6 Mg at 2.05 Å."}, "primitive_cell_Å": ["2.1019 -2.1019 0.0000", "-2.1019 0.0000 -2.1019", "2.1019 2.1019 0.0000"], "supercell_matrix": [[1, 4, 5], [-1, -2, 3], [3, -2, -1]], "nearest_image_Å": 12.6}, "run_times": ["r²SCAN relaxation in VASP, with core levels and a triplet's single point, 2 runs (159 to 160 atoms): 410 to 430 s each on 16 vCPUs (AMD EPYC).", "r²SCAN relaxation of the perfect cell in VASP, with core levels and Bader charges (160 atoms): 262 s on 16 vCPUs (AMD EPYC).", "r²SCAN single point in VASP, and its Bader charges in critic2, 3 runs (159 to 160 atoms): 165 to 300 s each on 16 vCPUs (AMD EPYC).", "r²SCAN single points without a core hole and with each, in VASP, from a semilocal warm-up, 4 runs (159 to 160 atoms): 244 to 742 s each on 16 vCPUs (AMD EPYC, Intel Xeon).", "HSE06 single point without a core hole, in VASP, from a semilocal warm-up, 3 runs (159 to 160 atoms): 462 to 865 s each on 16 vCPUs (AMD EPYC).", "HSE06 single point with a core hole, in VASP, from a semilocal warm-up, 6 runs (159 to 160 atoms): 473 to 730 s each on 16 vCPUs (AMD EPYC, Intel Xeon).", "PBEsol single points without a core hole and with each, in VASP, from a semilocal warm-up, 4 runs (159 to 160 atoms): 115 to 305 s each on 16 vCPUs (AMD EPYC).", "PBEsol single point without a core hole, in VASP, from a semilocal warm-up (160 atoms): 59 s on 16 vCPUs (AMD EPYC)."]}